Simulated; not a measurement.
{"formula": "CdIn4As4S", "space_group": "R3m", "property": "surface energy and band edges", "of": {"face": "(1 0 -1 1)", "terminations": ["half a plane of In, with As at 0.19 Å and Cd at 0.74 Å beneath it as cut", "half a plane of In, with S at 0.56 Å beneath it as cut"]}, "method": {"name": "r²SCAN+rVV10 on a slab", "program": "dft"}, "notes": ["The cut leaves half of one plane on each side, and a face that ends in a whole plane can have very different values.", "The cut breaks 6.7 In–As (2.61 to 2.65 Å) and 2.7 Cd–S (2.62 Å) bonds per nm², for the two new faces together.", "The slab's two sides differ, so its energy and stress are their means, and any pair of numbers is in the order of the terminations.", "The slab is bare and stoichiometric. A learned potential (PET-OMat) chose its cut."], "caution": "Some of these results are doubtful; see the notes after them.", "values": {"mean_surface_energy_J_per_m2": null, "ionisation_energy_eV": null, "electron_affinity_eV": null}, "structure": {"cell": {"a": 4.275, "c": 52.262}, "sites": [["Cd", "3a", 0, 0, 0], ["In", "3a", 0, 0, 0.1996], ["In", "3a", 0, 0, 0.3983], ["In", "3a", 0, 0, 0.6003], ["In", "3a", 0, 0, 0.7988], ["As", "3a", 0, 0, 0.1489], ["As", "3a", 0, 0, 0.5496], ["As", "3a", 0, 0, 0.7481], ["As", "3a", 0, 0, 0.9504], ["S", "3a", 0, 0, 0.3504]], "relaxed_in": "r²SCAN+rVV10", "starting_structure": "a calculated one from the Materials Project", "slab": {"atoms": 100, "thickness_A": 18.5, "surface_cell": {"a": 8.55, "b": 17.59, "gamma": 97.0}}}, "ground_state": {"method": "r²SCAN+rVV10", "program": "dft", "energy_above_hull_meV_per_atom": 13, "magnetic_order": "none"}, "notes_on_the_results": {"notes": ["As cut, the slab seems to have an electric field inside, from a polar cut or from charge that passes between its sides, and it wasn't relaxed. Another termination of this face needn't have one. Such a field tilts a slab's levels, and makes its energy depend on its thickness. So its figures are unreliable, and none is given as a value.", "The remaining notes are on the crystal's structure and ground state.", "In r²SCAN+rVV10, a gap as narrow as this crystal's is often half the real one, or less."], "on_the_method": {"known_error": "None applies, since it gives no value."}}, "run_times": {"this_property": ["The learned potential PET-OMat, first guess at the structure, which DFT may not use (10 atoms): 10 s on 4 vCPUs (AMD EPYC).", "The learned potential PET-OMat, screening and relaxations of candidate slabs, 4 runs (at most 128 atoms): from 32 s (1 face) to 3.7 min (14 faces) on 16 vCPUs (Intel Xeon), summing to 6.8 min.", "r²SCAN+rVV10 relaxation in a fixed cell, 4 runs (6 k-points, cell with vacuum): from 83 s (50 atoms, 4 steps) to 3.4 min (80 atoms, 6 steps) on 16 vCPUs (AMD EPYC), summing to 8.9 min.", "r²SCAN+rVV10 single point, 24 runs: from 19 s (10 atoms, 112 k-points) to 11 min (100 atoms, 28 k-points, cell with vacuum) on 16 vCPUs (AMD EPYC), summing to 89 min.", "r²SCAN+rVV10 single point (10 atoms, 128 k-points): 36 s on 4 vCPUs (AMD EPYC).", "r²SCAN+rVV10 single point with band energies, 2 runs (80 atoms, cell with vacuum): 4.7 min (7 k-points, bands at 15 k-points) and 5.5 min (8 k-points, bands at 17 k-points) on 16 vCPUs (AMD EPYC).", "r²SCAN+rVV10 single point with band energies, 2 runs (10 atoms, bands at 1 k-point): 11 s (64 k-points) and 13 s (100 k-points) on 4 vCPUs (AMD EPYC).", "HSE06 single point (10 atoms, 64 k-points): 31 s on 16 vCPUs (AMD EPYC).", "HSE06 single point with band energies (10 atoms, 64 k-points, bands at 3 k-points): 47 s on 16 vCPUs (AMD EPYC).", "HSE06 single point (50 atoms, 3 k-points, cell with vacuum): 27 min on 16 vCPUs (AMD EPYC).", "HSE06 single point (50 atoms, 4 k-points, cell with vacuum): 35 min on 32 vCPUs (AMD EPYC).", "Together these used 57 vCPU-hours.", "These runs were for 8 cuts of its faces together."]}}